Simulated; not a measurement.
{"formula": "BiSbTe", "space_group": "Pnma", "property": "dielectric response", "method": {"name": "r²SCAN perturbation theory for the field, and r²SCAN+rVV10 finite displacements for the vibrations, at 0 K", "program": "dft", "known_error": "In our tests against measurements, in r²SCAN, electronic permittivities were typically 5% off (81 crystals)."}, "notes": ["HSE06, or a U, can also open a gap in a crystal that is really a metal, and an insulator's response then doesn't apply to it."], "caution": "The crystal's structure or ground state is in some doubt; see the notes after the results.", "structure": {"cell": {"a": 8.396, "b": 4.266, "c": 11.088}, "sites": [["Bi", "4c", 0.1492, 0.25, 0.2235], ["Sb", "4c", 0.1145, 0.25, 0.4924], ["Te", "4c", 0.085, 0.25, 0.8487]], "relaxed_in": "r²SCAN+rVV10", "starting_structure": "a calculated one from the Alexandria database"}, "values": {"static_permittivity": null, "electronic_permittivity": null, "ionic_permittivity": null, "refractive_index": null, "principal_refractive_indices": null, "birefringence": null, "reflectance_below_the_gap": null, "electronic_polarisability_Å3_per_formula_unit": null, "static_permittivity_tensor": null, "electronic_permittivity_tensor": null, "born_charges_e": null, "infrared_active_frequencies_cm-1": null, "permittivity_that_each_adds": null, "other_optical_frequencies_cm-1": null, "highest_polar_longitudinal_frequency_cm-1": null}, "ground_state": {"method": "r²SCAN+rVV10", "program": "dft", "energy_above_hull_meV_per_atom": 64, "magnetic_order": "none"}, "notes_on_the_results": {"notes": ["No permittivity is given. In r²SCAN+rVV10 the crystal has no gap, so it screens a steady field completely.", "The crystal has no gap in r²SCAN+rVV10, and a separate run found one of 0.08 eV in HSE06. Band gap in HSE06, with spin–orbit coupling: none, or under 0.05 eV, against 0.08 eV without it.", "The remaining notes are on the crystal's structure and ground state.", "The ground state's bands, in r²SCAN+rVV10, touch or overlap only slightly, and that functional can close a real gap.", "Spin–orbit coupling takes the ground state's density of states at the Fermi level from 0.00 to 0.05 per eV per atom."]}}